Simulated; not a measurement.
{"formula": "Tl2PbS2", "space_group": "P-3m1", "property": "plasma frequency and Fermi velocity", "method": {"name": "r²SCAN+rVV10", "program": "The DFT code and BoltzTraP2 26.3.1", "known_error": "In our tests on 28 metals, its plasma frequencies missed the measured ones by 13% in the median and were mostly too high, most of all in the magnets Fe and FeSn, at 1.7 and 2.6 times the measured."}, "caution": "Some of these results are doubtful; see the notes after them.", "values": {"plasma_frequency_eV": null, "rms_fermi_velocity_1e5_m_per_s": null, "resistivity_times_mean_free_path_1e-16_ohm_m2": null}, "structure": {"cell": {"a": 4.147, "c": 9.602}, "sites": [["Tl", "2d", "1/3", "2/3", 0.3543], ["Pb", "1a", 0, 0, 0], ["S", "2d", "1/3", "2/3", 0.8198]], "relaxed_in": "r²SCAN+rVV10", "starting_structure": "a calculated one from the Open Quantum Materials Database"}, "ground_state": {"method": "r²SCAN+rVV10", "program": "dft", "energy_above_hull_meV_per_atom": 6, "magnetic_order": "none"}, "notes_on_the_results": {"notes": ["BoltzTraP2 interpolated the bands from 1103 irreducible k-points. The sums over the Fermi surface are at 300 K, without spin–orbit coupling. The plasma frequency is Drude's, unscreened. All electrons are taken to have one mean free path λ, which isn't calculated. Correlations that make electrons heavier are left out. The figures below failed a check, so they are only a guide, and aren't given as values.", "The plasma frequency is 0.21 eV in the ab plane and 0.25 along c, with a root mean square of 0.22. The root-mean-square velocity is 2.95 × 10⁵ m/s. On their own k-mesh, these sums have 0.006 states per eV and atom at the Fermi level.", "The resistivity times λ is 3400 × 10⁻¹⁶ Ω m² in the ab plane and 2500 along c, with a harmonic mean of 3100. A product of over 999 isn't given as a value, since it is only rough, and the k-mesh's noise can make it far too low.", "With under 0.02 states per eV and atom at the Fermi level the sums are unsure, since the k-meshes may miss or misjudge such small pockets of carriers. The valence and conduction bands overlap by next to nothing, if at all, so the number of carriers depends strongly on the temperature.", "The remaining notes are on the crystal's structure and ground state.", "The ground state's bands, in r²SCAN+rVV10, touch or overlap only slightly, and that functional can close a real gap."]}, "run_times": {"this_property": ["r²SCAN+rVV10 single point with band energies, 2 runs (5 atoms, 243 k-points): 9 s (bands at 68 k-points) and 16 s (bands at 168 k-points) on 4 vCPUs (Intel Xeon).", "r²SCAN+rVV10 single point with band energies, 5 runs (5 atoms, 243 k-points): from 6 s (bands at 320 k-points) to 11 s (bands at 1,103 k-points) on 16 vCPUs, summing to 43 s.", "BoltzTraP2, band interpolation and Boltzmann transport, 4 runs (5 atoms, 2 bands): from 3 s (68 irreducible k-points) to 7 s (1,103 irreducible k-points) on 4 vCPUs (Intel Xeon), summing to 16 s.", "Together these used 14 vCPU-minutes."]}}